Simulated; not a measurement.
{"material": "amorphous SiO₂/largely crystalline HfO₂ with an oxide layer of 75% Ge and 25% Ce", "family": "dipole layers between amorphous silica and largely crystalline hafnia", "design": {"dopant": "Ge", "codopant": "Ce", "share": 25}, "added_cations_1e14_per_cm2": {"Ce": 1.81, "Ge": 5.44}, "method": "Learned potentials made this structure. NEP89 quenched the two films, and PET-MAD relaxed them, and then, with every mass set to 25 u, melted the middle of the stack at 5000 K, held it at 3200 K for 4.5 ps, cooled it to 1400 K in 9 ps and then to 100 K, and relaxed it. r²SCAN at 500 eV (PAW, Γ point, dipole correction) then relaxed it for up to 12 steps, towards 0.12 eV/Å. Atoms tagged 0 stayed where the potentials put them, and those tagged 2 moved as one body. The undoped stacks' and crystalline oxides' values were calculated beforehand in the DFT code, with the same PAW files. A threshold shift is the vacuum step of a blank, which is the same stack with a layer of HfO₂, less this stack's.", "check_against_measurements": "This method missed its check: for six elements, differences between mean shifts were 0.32 V off, where 0.25 was allowed and predicting no change gives 0.44. That supports a large change's direction, and not its size. The other quantities are unchecked. No measured shift was compared for Ce. No measured shift was compared for Ge.", "limits": "There is no silicon channel, gate metal or fixed charge, and the layer was put at the interface by hand. The potentials have no explicit long-range electrostatics. PET-MAD's energies favour large dipoles more than r²SCAN's do, so it probably exaggerates differences between layers. The slab's free faces can set its gap. The melt's height is fixed by an assumed volume for each oxide, which the added thickness mostly repeats.", "note": "This is one small glass. Its step scatters from glass to glass by 0.6 to 1.2 V, depending on the layer, so only the mean of many is a prediction. A state's shares are as the DFT code divides it among the atoms, and another division would give other shares.", "zero_of_the_shifts": "The blank only adds HfO₂ to HfO₂, which should shift nothing, yet its vacuum step lies 0.26 ± 0.05 V from that of the stack with no layer, for an unknown cause. So the zero of these shifts is unsure by about that much, and those from the blank were mostly more negative than the measured ones.", "threshold_shift_of_all_cells_V": {"mean": -0.281, "standard_error": 0.07, "cells": 121, "mean_from_the_stack_with_no_layer": -0.006}, "r2SCAN": {"vacuum_step_hafnia_less_silica_eV": -2.184, "slab_gap_eV": 1.314, "highest_filled_state_shares": {"O": 0.96, "Si": 0.02, "Hf": 0.01, "Ge": 0.02, "Ce": 0.0}, "lowest_empty_state_shares": {"O": 0.04, "Si": 0.0, "Hf": 0.0, "Ge": 0.0, "Ce": 0.96}, "threshold_shift_V": 0.408, "largest_force_left_eV_per_angstrom": 0.095, "dopants": {"Ce": {"effective_coordination_number": 4.62, "oxygen_bond_angstrom": 2.221, "share_of_its_oxygens_on_Si": 0.45, "share_of_its_oxygens_on_Hf": 0.64}, "Ge": {"effective_coordination_number": 4.07, "oxygen_bond_angstrom": 1.766, "share_of_its_oxygens_on_Si": 0.35, "share_of_its_oxygens_on_Hf": 0.61}}, "Si_O_Si_bridges": 39, "oxygens_on_one_Si": 19, "O_O_bonds": 0}, "structure_from_the_learned_potentials": {"cell_angstrom": [10.5, 10.5, 30.0], "elements": "O O Si O Si Si Si O O O O Si O O O O O O O Si O Si O Si O Si Si O O Si O Si O O O O O Si O O Si O Si Si O O Si O O O O Si Si O O O Si O Si O O O O O O O O Si O Si Si O O O O O Hf O O Hf Hf Hf O O Hf O O O O O Hf O O Hf Hf Hf Hf O O O O O Hf O Hf O O O Hf O O O O O O O Hf Hf Hf Hf Hf O Hf Hf O O O O O O Hf O O Hf O O O Hf O O Hf O O O Ge O O Ce O O Ce Ge Ge O O O O O O O O O O Ge O Ge O Ge", "tags": "101011100100100101101010100100100100001110111010000001001110011101100010112121111111211222211212121111211221211222221111112121111111211112211111111111111111111111111111", "positions_angstrom": [[3.64, 1.569, 10.262], [4.858, 1.587, 7.822], [6.276, 5.726, 10.283], [4.294, 5.002, 6.9], [2.918, 0.726, 14.433], [3.905, 0.666, 11.571], [5.637, 3.824, 14.078], [9.667, 4.363, 6.305], [8.791, 8.791, 8.448], [9.833, 6.437, 19.621], [9.619, 6.216, 7.968], [8.195, 3.984, 6.925], [4.873, 6.084, 11.046], [8.882, 0.385, 5.353], [7.023, 5.058, 6.569], [8.951, 3.411, 11.139], [2.601, 3.229, 6.089], [5.469, 0.453, 11.893], [7.077, 1.832, 10.457], [2.325, 1.642, 6.19], [3.329, 7.313, 12.56], [7.65, 1.052, 6.199], [5.904, 1.812, 16.474], [9.894, 7.629, 8.704], [6.834, 10.406, 14.736], [5.708, 5.776, 7.157], [1.197, 8.036, 6.429], [1.974, 6.016, 10.369], [0.794, 8.129, 8.026], [0.125, 5.529, 6.874], [7.688, 6.381, 10.769], [8.999, 10.402, 8.454], [2.305, 1.253, 7.793], [0.228, 6.522, 16.93], [0.942, 1.291, 5.447], [7.701, 0.554, 7.751], [5.988, 5.991, 8.745], [3.509, 1.893, 8.699], [3.295, 9.752, 11.166], [0.737, 7.764, 14.704], [4.024, 5.888, 12.453], [0.524, 9.231, 5.576], [8.481, 0.092, 14.916], [5.718, 0.329, 15.831], [10.439, 5.794, 12.125], [8.339, 3.732, 8.522], [1.317, 5.092, 11.494], [3.242, 3.494, 8.709], [4.696, 9.592, 7.265], [5.389, 7.23, 6.495], [7.774, 2.646, 6.146], [4.857, 0.524, 6.564], [4.173, 8.086, 7.173], [6.513, 4.157, 10.438], [3.883, 7.493, 8.667], [3.593, 0.827, 5.58], [7.779, 3.249, 10.032], [5.933, 9.683, 17.042], [0.734, 9.132, 13.864], [1.544, 5.079, 7.534], [6.196, 0.616, 5.666], [3.225, 1.296, 12.936], [2.639, 4.84, 12.587], [8.638, 8.292, 12.398], [0.556, 6.672, 5.808], [9.234, 0.253, 9.976], [10.197, 7.61, 10.264], [10.387, 0.167, 5.933], [2.803, 8.039, 6.312], [2.924, 4.26, 7.304], [6.702, 1.49, 12.025], [10.269, 0.291, 7.544], [5.185, 2.755, 21.404], [8.533, 0.872, 21.761], [6.188, 4.534, 22.823], [2.306, 5.478, 15.406], [1.914, 6.28, 23.8], [5.092, 6.327, 21.45], [6.311, 0.976, 19.065], [1.207, 6.488, 20.418], [6.575, 6.002, 18.058], [7.658, 2.944, 16.604], [2.769, 2.942, 17.902], [8.593, 7.975, 21.782], [9.599, 1.032, 23.578], [3.699, 0.579, 19.833], [7.972, 7.776, 18.218], [6.187, 1.034, 22.83], [8.385, 2.782, 23.924], [3.243, 8.032, 23.761], [7.076, 6.286, 22.205], [3.359, 8.464, 19.691], [7.946, 2.898, 20.344], [1.914, 9.778, 23.803], [4.146, 8.026, 21.956], [7.077, 2.783, 22.205], [1.951, 3.326, 19.848], [8.383, 6.276, 23.92], [4.263, 3.49, 15.017], [9.822, 10.061, 14.076], [8.573, 4.771, 17.551], [2.204, 6.22, 18.798], [9.6, 4.532, 23.565], [4.256, 0.258, 15.204], [4.42, 3.636, 17.079], [3.239, 1.03, 23.751], [0.162, 2.774, 22.861], [5.354, 7.651, 18.642], [7.077, 9.784, 22.208], [8.607, 4.71, 21.877], [2.622, 6.458, 21.914], [8.382, 9.778, 23.931], [0.161, 6.279, 22.864], [0.161, 9.778, 22.873], [6.186, 8.034, 22.832], [0.874, 4.527, 24.638], [4.25, 4.503, 21.92], [4.15, 1.069, 21.901], [5.277, 9.825, 19.245], [9.089, 4.562, 19.893], [1.879, 3.769, 14.511], [0.729, 8.998, 12.275], [9.599, 8.032, 23.573], [9.109, 8.37, 19.785], [3.241, 4.534, 23.75], [0.671, 8.448, 20.374], [4.497, 5.607, 17.548], [2.653, 9.822, 21.915], [0.318, 1.118, 11.934], [6.265, 3.91, 17.861], [9.487, 10.109, 11.82], [5.152, 9.745, 21.352], [0.873, 1.032, 24.647], [8.213, 1.001, 19.594], [0.257, 3.883, 18.552], [7.325, 5.781, 19.998], [9.676, 10.154, 19.13], [1.912, 2.779, 23.798], [0.872, 8.026, 24.645], [7.315, 9.5, 20.167], [1.824, 10.07, 19.769], [1.086, 1.486, 19.725], [8.909, 2.005, 17.985], [2.666, 2.687, 21.865], [10.458, 2.761, 11.759], [8.643, 9.485, 16.167], [8.72, 1.587, 15.446], [0.636, 1.539, 17.359], [0.618, 4.552, 20.82], [6.075, 2.706, 12.969], [2.728, 7.931, 10.463], [9.181, 6.912, 11.548], [1.653, 6.985, 15.963], [1.06, 3.681, 10.755], [2.104, 1.874, 15.259], [5.144, 5.217, 13.403], [0.415, 3.494, 13.295], [1.648, 10.338, 17.776], [1.974, 9.949, 14.45], [8.025, 0.788, 12.667], [3.548, 4.422, 20.101], [0.301, 3.689, 15.945], [6.721, 6.961, 16.209], [3.635, 7.126, 18.272], [6.874, 4.012, 15.089], [7.348, 8.473, 16.72], [2.904, 7.877, 16.812], [10.325, 4.865, 17.132]]}, "structure_after_r2SCAN": {"cell_angstrom": [10.5, 10.5, 30.0], "elements": "O O Si O Si Si Si O O O O Si O O O O O O O Si O Si O Si O Si Si O O Si O Si O O O O O Si O O Si O Si Si O O Si O O O O Si Si O O O Si O Si O O O O O O O O Si O Si Si O O O O O Hf O O Hf Hf Hf O O Hf O O O O O Hf O O Hf Hf Hf Hf O O O O O Hf O Hf O O O Hf O O O O O O O Hf Hf Hf Hf Hf O Hf Hf O O O O O O Hf O O Hf O O O Hf O O Hf O O O Ge O O Ce O O Ce Ge Ge O O O O O O O O O O Ge O Ge O Ge", "tags": "101011100100100101101010100100100100001110111010000001001110011101100010112121111111211222211212121111211221211222221111112121111111211112211111111111111111111111111111", "positions_angstrom": [[3.728, 1.571, 10.262], [4.858, 1.587, 7.822], [6.298, 5.641, 10.262], [4.294, 5.002, 6.9], [3.094, 0.59, 14.392], [4.021, 0.635, 11.54], [5.763, 3.637, 14.037], [9.667, 4.363, 6.305], [8.791, 8.791, 8.448], [10.173, 6.241, 19.43], [9.619, 6.216, 7.968], [8.195, 3.984, 6.925], [4.881, 5.984, 11.012], [8.882, 0.385, 5.353], [7.023, 5.058, 6.569], [9.04, 3.31, 11.106], [2.601, 3.229, 6.089], [5.585, 0.315, 11.823], [7.2, 1.739, 10.484], [2.325, 1.642, 6.19], [3.45, 7.152, 12.666], [7.65, 1.052, 6.199], [6.129, 1.657, 16.426], [9.894, 7.629, 8.704], [6.83, 10.335, 14.521], [5.708, 5.776, 7.157], [1.197, 8.036, 6.429], [1.922, 6.036, 10.3], [0.794, 8.129, 8.026], [0.125, 5.529, 6.874], [7.679, 6.314, 10.813], [8.999, 10.402, 8.454], [2.305, 1.253, 7.793], [0.569, 6.332, 16.844], [0.942, 1.291, 5.447], [7.701, 0.554, 7.751], [5.988, 5.991, 8.745], [3.509, 1.893, 8.699], [3.316, 9.76, 11.196], [0.881, 7.682, 14.658], [4.084, 5.716, 12.436], [0.524, 9.231, 5.576], [8.522, 0.02, 14.447], [5.879, 0.191, 15.752], [10.468, 5.649, 12.039], [8.339, 3.732, 8.522], [1.358, 5.004, 11.363], [3.242, 3.494, 8.709], [4.696, 9.592, 7.265], [5.389, 7.23, 6.495], [7.774, 2.646, 6.146], [4.857, 0.524, 6.564], [4.173, 8.086, 7.173], [6.55, 4.07, 10.42], [3.883, 7.493, 8.667], [3.593, 0.827, 5.58], [7.838, 3.18, 10.028], [6.187, 9.501, 16.898], [0.928, 9.011, 13.757], [1.544, 5.079, 7.534], [6.196, 0.616, 5.666], [3.438, 1.291, 12.951], [2.702, 4.69, 12.428], [8.769, 8.167, 12.499], [0.556, 6.672, 5.808], [9.253, 0.231, 9.974], [10.087, 7.68, 10.292], [10.387, 0.167, 5.933], [2.803, 8.039, 6.312], [2.924, 4.26, 7.304], [6.85, 1.299, 12.015], [10.269, 0.291, 7.544], [5.569, 2.532, 21.237], [8.905, 0.653, 21.569], [6.564, 4.316, 22.637], [2.477, 5.321, 15.139], [2.289, 6.062, 23.614], [5.456, 6.106, 21.276], [6.65, 0.76, 18.941], [1.51, 6.307, 20.294], [6.888, 5.814, 17.863], [7.913, 2.773, 16.438], [3.009, 2.723, 17.739], [8.98, 7.772, 21.593], [9.974, 0.813, 23.392], [4.054, 0.382, 19.68], [8.32, 7.645, 17.928], [6.562, 0.815, 22.644], [8.76, 2.563, 23.738], [3.619, 7.814, 23.575], [7.452, 6.068, 22.019], [3.702, 8.314, 19.451], [8.322, 2.684, 20.158], [2.289, 9.559, 23.617], [4.526, 7.804, 21.792], [7.453, 2.564, 22.019], [2.287, 3.131, 19.691], [8.758, 6.057, 23.734], [4.412, 3.258, 14.966], [10.095, 10.031, 13.862], [8.864, 4.596, 17.401], [2.579, 5.995, 18.738], [9.976, 4.314, 23.379], [4.353, 0.164, 15.296], [4.722, 3.414, 17.018], [3.615, 0.811, 23.565], [0.538, 2.555, 22.676], [5.682, 7.426, 18.499], [7.453, 9.565, 22.022], [8.966, 4.49, 21.701], [2.994, 6.24, 21.73], [8.758, 9.559, 23.745], [0.537, 6.061, 22.678], [0.536, 9.559, 22.687], [6.562, 7.815, 22.646], [1.249, 4.308, 24.452], [4.628, 4.277, 21.722], [4.53, 0.853, 21.72], [5.623, 9.591, 19.075], [9.417, 4.378, 19.72], [2.034, 3.565, 14.353], [0.951, 8.777, 12.166], [9.974, 7.814, 23.388], [9.438, 8.164, 19.541], [3.617, 4.315, 23.564], [0.998, 8.27, 20.192], [4.796, 5.409, 17.359], [3.022, 9.59, 21.737], [0.484, 0.968, 11.727], [6.571, 3.728, 17.8], [9.756, 9.854, 11.662], [5.518, 9.521, 21.186], [1.249, 0.814, 24.461], [8.55, 0.79, 19.398], [0.558, 3.674, 18.398], [7.688, 5.64, 19.838], [10.002, 9.954, 18.873], [2.288, 2.56, 23.612], [1.248, 7.808, 24.459], [7.676, 9.268, 19.982], [2.186, 9.867, 19.614], [1.414, 1.28, 19.588], [9.207, 1.789, 17.759], [3.037, 2.476, 21.688], [10.574, 2.612, 11.618], [8.74, 9.324, 15.677], [8.754, 1.463, 15.162], [0.922, 1.333, 17.242], [0.962, 4.357, 20.666], [6.3, 2.506, 12.987], [2.93, 7.844, 10.562], [9.196, 6.79, 11.575], [1.906, 6.826, 15.777], [1.112, 3.598, 10.61], [2.179, 1.673, 15.185], [5.221, 4.97, 13.297], [0.543, 3.282, 13.174], [1.979, 10.156, 17.624], [2.242, 9.761, 14.261], [8.19, 0.507, 12.665], [3.968, 4.117, 19.885], [0.501, 3.512, 15.79], [6.951, 6.758, 16.023], [3.951, 6.918, 18.091], [6.961, 3.922, 15.068], [7.6, 8.293, 16.439], [3.186, 7.655, 16.644], [10.615, 4.688, 16.997]]}, "run_times": ["melt and quench of 2 cells with the learned potential PET-MAD, 64 runs (168 atoms): 2,099 to 6,248 s each on 4 vCPUs (AMD EPYC, Intel Xeon).", "r²SCAN relaxation, 127 runs (168 atoms): 336 to 10,335 s each on 16 vCPUs (AMD EPYC, Intel Xeon).", "HSE06 single point, 4 runs (168 atoms): 605 to 1,280 s each on 16 vCPUs (AMD EPYC, Intel Xeon)."]}